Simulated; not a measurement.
{"formula": "NdRu2Ge2", "space_group": "I4/mmm", "property": "orbital make-up of the electronic states", "method": {"name": "r²SCAN, with Löwdin's projections of the states", "program": "our DFT code", "known_error": "In our tests on 61 crystals, our DFT code and VASP agreed within 0.05 eV on a centre and 1 point on a share nine times in ten, but another choice of orbitals often changes a share by 10 to 60% of itself, and typically moves a centre by 0.1 eV, or by 0.3 for an early metal's d and 0.7 for a metal's p."}, "notes": ["Our DFT code projects the states on free atoms' orbitals, made orthogonal by Löwdin's method, and our own script averages over energy, so counts and shares are approximate.", "A shell's centre is the mean energy of the middle 80% of its filled states, over all its element's atoms, and its marks are the means around their 10% and 90% points. Its count includes its share of the bonds, so a formally empty shell has one too.", "Energies are from the Fermi level, and states are counted down to −12 eV, or −17 for Nd 5d, Ge 4s and Ge 4p. A shell may have gaps between its marks, so its centre is a mean and needn't be a level. Weight in a distant band can pull a mark far out, and the centre too.", "Densities of states are of both spins, and are converged to about 5%, except beside narrow peaks and in dips. Those at the Fermi level are averaged over about 0.1 eV, so beside a steep edge they take in its tail.", "The rest of the states lies in shells that aren't named, such as most elements' outer s, or in no orbital, as between the atoms. Most metals' empty p shells aren't projected on, so their neighbours' counts and shares take in part of that weight.", "The d shell of Nd is wide enough to take in part of the neighbours' states, so its weight in the filled states and at the Fermi level can be too high.", "The remaining notes are on the crystal's structure and ground state.", "Nd is calculated as trivalent, with its 4f electrons held in the core, so their moment and levels are left out. Its PAW file is pslibrary's, regenerated with an added f projector that was set by agreement with VASP."], "structure": {"cell": {"a": 4.275, "c": 10.003}, "sites": [["Nd", "2a", 0, 0, 0], ["Ru", "4d", 0, 0.5, 0.25], ["Ge", "4e", 0, 0, 0.366]], "relaxed_in": "r²SCAN", "starting_structure": "a calculated one from the Materials Project"}, "values": {"filled_shells": {"Nd 5d": {"electrons_per_atom": 2.0, "centre_eV": -2.56, "lower_mark_eV": -7.3, "upper_mark_eV": -0.4}, "Ru 4d": {"electrons_per_atom": 7.5, "centre_eV": -2.2, "lower_mark_eV": -4.6, "upper_mark_eV": -0.7}, "Ge 4s": {"electrons_per_atom": 1.3, "centre_eV": -9.22, "lower_mark_eV": -10.3, "upper_mark_eV": -5.6}, "Ge 4p": {"electrons_per_atom": 2.7, "centre_eV": -3.39, "lower_mark_eV": -5.5, "upper_mark_eV": -1.2}}, "states_at_the_fermi_level_per_eV_per_atom": 0.41, "mean_states_per_eV_per_atom_in_ranges_from_the_fermi_level": {"−1.5 to 0 eV": 0.94, "−0.3 to 0 eV": 0.54, "0 to 0.3 eV": 0.41, "0 to 1.5 eV": 0.41}, "shares_at_the_fermi_level_percent": {"Ru 4d": 50, "Nd 5d": 24, "Ge 4p": 16, "Ge 4s": 3, "the rest": 7}, "states_at_the_fermi_level_per_eV_per_atom_of_its_element": {"Nd 5d": 0.5, "Ru 4d": 0.51, "Ge 4s": 0.027, "Ge 4p": 0.17}}, "ground_state": {"method": "r²SCAN", "program": "our DFT code", "energy_above_hull_meV_per_atom": 0, "magnetic_order_without_4f_moments": "none"}, "notes_on_the_results": {"notes": ["Within 1.5 eV of the Fermi level the density of states, per eV and atom and averaged over about 0.1 eV, is highest (1.31) at −1.40 eV. It stays above half of that from −2.18 to −0.53 eV. Within 1.5 eV of the Fermi level it is lowest (0.30) at +0.80 eV."]}, "run_times": {"this_property": ["Our DFT code, r²SCAN single point with density of states (5 atoms, 9×9×9 k-mesh, 17×17×17 k-mesh for the density of states): 30 s on 4 vCPUs (AMD EPYC)."]}}